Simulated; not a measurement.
{"formula": "MoC", "space_group": "P6_3/mmc", "property": "the elastic constants, and the bulk, shear and Young's moduli", "method": {"name": "small strains, starting from the crystal as relaxed in rVV10", "program": "VASP 6.6.1", "run_in": "rVV10", "as_run": ["VASP strained the relaxed crystal, in rVV10."], "in_general": "The cell is strained slightly along each independent direction, its atoms are relaxed, and the elastic constants are read from the stresses, in the ground state's own method and magnetic order. The moduli are Hill's means for a dense polycrystal at 0 K. They say how a perfect crystal gives at first, and nothing of when it yields or breaks. Our DFT code, VASP or ABINIT gives the forces and stresses, and our own scripts fit the constants to them. Outside our DFT code they also relax the atoms, and they correct VASP's stress for its cutoff."}, "notes": ["VASP strained the relaxed crystal, in rVV10."], "values": {"bulk_modulus_in_GPa": 316, "shear_modulus_in_GPa": 125, "Young's_modulus_in_GPa": 331}, "structure": {"cell": {"a": 3.04, "c": 10.761}, "sites": [["Mo", "4f", "1/3", "2/3", 0.6201], ["C", "2a", 0, 0, 0], ["C", "2c", "1/3", "2/3", 0.25]], "relaxed_in": "rVV10", "starting_structure": "a calculated one from the Materials Project"}, "notes_on_the_results": {"notes": ["Elastic constants in GPa (atoms relaxed under strains of about 2%, x along a and y in the plane of a and b): C₁₁ = 484, C₁₂ = 148, C₁₃ = 292, C₃₃ = 440, C₄₄ = 142.", "A polycrystal, by Hill's mean: bulk modulus 316 GPa, shear modulus 125 GPa, Young's modulus 331 GPa, Poisson's ratio 0.33."]}, "run_times": {"this_calculation": ["The learned potential PET-OMat, finite-difference Hessian to precondition DFT's relaxation, 4 runs (8 atoms): 12 to 13 s each on 4 vCPUs (AMD EPYC), summing to 50 s.", "VASP, rVV10 relaxation in a fixed cell for the elastic constants, 4 runs (8 atoms, 3,388 k-points): from 5.2 min (3 steps) to 33 min (5 steps) on 16 vCPUs, summing to 77 min.", "Together these used 20 vCPU-hours."]}}